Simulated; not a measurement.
{"formula": "La3InS6", "space_group": "P2_12_12", "property": "large polarons", "method": {"name": "r²SCAN, by Fröhlich's model and Feynman's solution of it, from the band masses, the Born charges and the vibrations at Γ", "program": "dft", "known_error": "In our tests on six simple semiconductors and halides, the electrons' coupling lay within 20% of the value that follows from measurements in five (listed by Devreese, arXiv:cond-mat/0004497) and was half of it in CuCl (whose measured phonon we took from memory), and holes, edges of d or f bands and compounds of Pb, Bi or Po weren't tested."}, "notes": ["Spin–orbit coupling is left out. Where an edge is made of the levels of In, other than s levels, it can change that carrier's mass severalfold, and the other values change with the mass.", "Masses are in electron masses, at the polar phonons' energy from each band edge, and α is the Fröhlich coupling. The model leaves out short-range forces, which can trap a carrier whatever its α.", "The remaining notes are on the crystal's structure and ground state.", "The gap in r²SCAN is typically 20 to 30% too narrow, by our tests."], "caution": "Some of these results are doubtful; see the notes after them.", "values": {"electron_frohlich_coupling": 1.55, "electron_polaron_binding_meV": 53, "electron_polaron_mass_m_e": 0.9, "hole_frohlich_coupling": 2.22, "hole_polaron_binding_meV": 76, "hole_polaron_mass_m_e": 2.0, "mean_longitudinal_polar_phonon_meV": 33}, "structure": {"cell": {"a": 14.012, "b": 17.003, "c": 4.09}, "sites": [["La", "4c", 0.0355, 0.2203, 0.2474], ["La", "4c", 0.1914, 0.6421, 0.2463], ["La", "4c", 0.2486, 0.3899, 0.2427], ["In", "2a", 0, 0, 0.9244], ["In", "2b", 0, 0.5, 0.7462], ["S", "4c", 0.0193, 0.3984, 0.2461], ["S", "4c", 0.103, 0.912, 0.2628], ["S", "4c", 0.1058, 0.1068, 0.7489], ["S", "4c", 0.114, 0.7432, 0.7476], ["S", "4c", 0.1767, 0.2823, 0.7447], ["S", "4c", 0.1861, 0.5168, 0.7459]], "relaxed_in": "r²SCAN", "starting_structure": "a measured one from the Crystallography Open Database"}, "ground_state": {"method": "r²SCAN", "program": "dft", "energy_above_hull_meV_per_atom": 0, "magnetic_order": "none"}, "notes_on_the_results": {"notes": ["ε∞ is 6.97 and ε₀ is 19.0, and 1/ε∞ − 1/ε₀, as a mean over directions, is 0.0910. The longitudinal polar modes that screen most lie between 27 and 41 meV.", "Electrons, at Γ: the conductivity mass is 0.66, and α uses ⟨√m⟩² = 0.69. Summed over the polar modes, α is 1.55, and with a mean phonon of 33 meV the length √(ħ/2mω) is 12.8 Å. The polaron is bound by 52.8 meV, and its mass is 0.90. By direction and band, the masses run from about 0.42 to 1.4 or more, so one mass stands for them only roughly.", "Holes, at Γ: the conductivity mass is 1.1, and α uses ⟨√m⟩² = 1.4. Summed over the polar modes, α is 2.22, and with a mean phonon of 33 meV the length √(ħ/2mω) is 9.1 Å. The polaron is bound by 76.2 meV, and its mass is 2.0. With the band's anisotropy, the coupling adds to the polaron's mass, to first order, as α = 3.18 would in a round band. By direction and band, the masses run from about 0.33 to 4.3 or more, so one mass stands for them only roughly. The band is no ellipsoid, and by a rough estimate its warping could change the polaron's mass by a tenth to a fifth.", "Each band within 0.12 eV of an edge is calculated out to 0.4 Å⁻¹ from it, and interpolated smoothly between the calculated directions. The conductivity mass is from the carriers' mean squared speed in those bands, by Boltzmann's weights. Their kT is set to two fifths of the phonons' energy, so that a parabolic band's current would be carried at that energy.", "For the coupling and the range of masses, a band is taken as a parabola in each direction, which understates α and the polaron's mass where it flattens further out. Where it doesn't reach the phonons' energy, the parabola is fitted where it comes nearest to that, and is rough. In the coupling, a split-off band counts by its Boltzmann factor at 300 K, or is left out if it's over 0.04 eV away and flat in some direction. A polaron's mass is the conductivity mass times the factor that Feynman's whole solution gives for the ellipsoid that best fits its band.", "With so narrow a calculated gap, ε∞ and a light band's mass can be far off, and the polarons' values with them."]}, "run_times": {"this_property": ["r²SCAN DFPT Γ-point phonons, permittivity and Born charges with their ground state (40 atoms, 28 k-points, further k-points of its own for the field's response): 12 min on 16 vCPUs (AMD EPYC).", "r²SCAN single point with band energies (40 atoms, 10 k-points, bands at 56 k-points): 71 s on 16 vCPUs (AMD EPYC).", "r²SCAN single point with band energies (40 atoms, 10 k-points, bands at 169 k-points): 9.7 min on 16 vCPUs (Intel Xeon).", "Together these used 6.0 vCPU-hours."]}}